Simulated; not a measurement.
{"formula": "Ti3AuAl2", "space_group": "P4/mmm", "property": "plasma frequency and Fermi velocity", "method": {"name": "r²SCAN", "program": "The DFT code and BoltzTraP2 26.3.1", "known_error": "In our tests on 28 metals, its plasma frequencies missed the measured ones by 13% in the median and were mostly too high, most of all in the magnets Fe and FeSn, at 1.7 and 2.6 times the measured."}, "notes": ["BoltzTraP2 interpolated the bands from 731 irreducible k-points. The sums over the Fermi surface are at 300 K, without spin–orbit coupling. The plasma frequency is Drude's, unscreened. All electrons are taken to have one mean free path λ, which isn't calculated. Correlations that make electrons heavier are left out.", "These are the figures of the magnetic order that is given, and can change much with that order.", "The remaining notes are on the crystal's structure and ground state.", "r²SCAN can give a metal moments that are too large, or that the real one lacks, and can choose the wrong order."], "values": {"plasma_frequency_eV": 3.86, "rms_fermi_velocity_1e5_m_per_s": 3.95, "resistivity_times_mean_free_path_1e-16_ohm_m2": 14.3, "lowest_plasma_frequency_eV": 2.35, "highest_plasma_frequency_eV": 4.43, "resistivity_times_mean_free_path_along_best_axis_1e-16_ohm_m2": 11.3, "resistivity_times_mean_free_path_along_worst_axis_1e-16_ohm_m2": 31.2}, "structure": {"cell": {"a": 2.847, "c": 12.128}, "sites": [["Ti", "1a", 0, 0, 0], ["Ti", "2g", 0, 0, 0.3317], ["Au", "1d", 0.5, 0.5, 0.5], ["Al", "2h", 0.5, 0.5, 0.1657]], "relaxed_in": "r²SCAN", "starting_structure": "a calculated one from the Alexandria database"}, "ground_state": {"method": "r²SCAN", "program": "dft", "energy_above_hull_meV_per_atom": 55, "magnetic_order": "antiferromagnetic"}, "notes_on_the_results": {"notes": ["The plasma frequency is 4.43 eV in the ab plane and 2.35 along c, with a root mean square of 3.86. On their own k-mesh, these sums have 0.60 states per eV and atom at the Fermi level.", "The resistivity times λ is 11.3 × 10⁻¹⁶ Ω m² in the ab plane and 31.2 along c, with a harmonic mean of 14.3.", "The remaining notes are on the crystal's structure and ground state.", "The crystal lies 55 meV per atom above another structure of this formula, one from OQMD in space group Cmmm."]}, "run_times": {"this_property": ["r²SCAN single point with band energies, 7 runs (12 atoms, 576 k-points, spin-polarised): from 34 s (bands at 64 k-points) to 2.6 min (bands at 320 k-points) on 16 vCPUs (Intel Xeon), summing to 8.5 min.", "BoltzTraP2, band interpolation and Boltzmann transport, 4 runs (12 atoms, 20 bands): from 8 s (64 irreducible k-points) to 13 s (731 irreducible k-points) on 4 vCPUs (AMD EPYC), summing to 39 s.", "Together these used 2.3 vCPU-hours."]}}